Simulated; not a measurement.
{"formula": "NbOsTe4", "space_group": "Pmn2_1", "property": "orbital make-up of the electronic states", "method": {"name": "r²SCAN+rVV10, with Löwdin's projections of the states", "program": "our DFT code", "known_error": "In our tests on 61 crystals, our DFT code and VASP agreed within 0.05 eV on a centre and 1 point on a share nine times in ten, but another choice of orbitals often changes a share by 10 to 60% of itself, and typically moves a centre by 0.1 eV, or by 0.3 for an early metal's d and 0.7 for a metal's p."}, "notes": ["Our DFT code projects the states on free atoms' orbitals, made orthogonal by Löwdin's method, and our own script averages over energy, so counts and shares are approximate.", "A shell's centre is the mean energy of the middle 80% of its filled states, over all its element's atoms, and its marks are the means around their 10% and 90% points. Its count includes its share of the bonds, so a formally empty shell has one too.", "Energies are from the Fermi level, and states are counted down to −12 eV, or −17 for Nb 4d, Te 5s and Te 5p. A shell may have gaps between its marks, so its centre is a mean and needn't be a level. Weight in a distant band can pull a mark far out, and the centre too.", "Densities of states are of both spins, and are converged to about 5%, except beside narrow peaks and in dips. Those at the Fermi level are averaged over about 0.1 eV, so beside a steep edge they take in its tail.", "The rest of the states lies in shells that aren't named, such as most elements' outer s, or in no orbital, as between the atoms. Most metals' empty p shells aren't projected on, so their neighbours' counts and shares take in part of that weight.", "These states are calculated without spin–orbit coupling, which would split Os 5d and Te 5p."], "structure": {"cell": {"a": 3.772, "b": 12.467, "c": 13.303}, "sites": [["Os", "2a", 0, 0.0368, 0], ["Os", "2a", 0, 0.2687, 0.4857], ["Nb", "2a", 0, 0.5526, 0.0036], ["Nb", "2a", 0, 0.7823, 0.4864], ["Te", "2a", 0, 0.0715, 0.3942], ["Te", "2a", 0, 0.1689, 0.8421], ["Te", "2a", 0, 0.3424, 0.1032], ["Te", "2a", 0, 0.3975, 0.6476], ["Te", "2a", 0, 0.5725, 0.3911], ["Te", "2a", 0, 0.6906, 0.8482], ["Te", "2a", 0, 0.8398, 0.09], ["Te", "2a", 0, 0.9243, 0.6373]], "relaxed_in": "r²SCAN+rVV10", "starting_structure": "a calculated one from the Materials Project"}, "values": {"filled_shells": {"Os 5d": {"electrons_per_atom": 7.1, "centre_eV": -2.74, "lower_mark_eV": -5.5, "upper_mark_eV": -0.7}, "Nb 4d": {"electrons_per_atom": 4.3, "centre_eV": -2.54, "lower_mark_eV": null, "upper_mark_eV": -0.7}, "Te 5s": {"electrons_per_atom": 1.8, "centre_eV": -11.41, "lower_mark_eV": -12.6, "upper_mark_eV": -7.1}, "Te 5p": {"electrons_per_atom": 4.1, "centre_eV": -3.14, "lower_mark_eV": -5.5, "upper_mark_eV": -0.9}}, "states_at_the_fermi_level_per_eV_per_atom": 0.38, "mean_states_per_eV_per_atom_in_ranges_from_the_fermi_level": {"−1.5 to 0 eV": 0.73, "−0.3 to 0 eV": 0.5, "0 to 0.3 eV": 0.38, "0 to 1.5 eV": 0.31}, "shares_at_the_fermi_level_percent": {"Te 5p": 49, "Os 5d": 28, "Nb 4d": 17, "Te 5s": 2, "the rest": 3}, "states_at_the_fermi_level_per_eV_per_atom_of_its_element": {"Os 5d": 0.65, "Nb 4d": 0.4, "Te 5s": 0.01, "Te 5p": 0.28}}, "ground_state": {"method": "r²SCAN+rVV10", "program": "our DFT code", "energy_above_hull_meV_per_atom": 20, "magnetic_order": "none"}, "notes_on_the_results": {"notes": ["Part of Nb 4d lies far down, among the s bands, which pull its lower mark down to −7.1 eV, so that isn't given as a value.", "Within 1.5 eV of the Fermi level the density of states, per eV and atom and averaged over about 0.1 eV, is highest (1.05) at the lower end of that range. Within 1.5 eV of the Fermi level it is lowest (0.10) at +0.60 eV."]}, "run_times": {"this_property": ["Our DFT code, r²SCAN+rVV10 single point with density of states (24 atoms, 90 k-points, 510-point k-mesh for the density of states): 4.5 min on 16 vCPUs (AMD EPYC)."]}}